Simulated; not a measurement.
{"formula": "AgFeS2", "space_group": "I-42d", "property": "surface energy and band edges", "of": {"face": "(1 0 1)", "termination": "half a plane of S, with Fe at 0.62 Å beneath it as cut"}, "method": {"name": "r²SCAN on a slab, with HSE06 for the band edges that are marked so", "program": "dft", "known_error": "Magnets with a gap are untested, and on ten faces of other crystals ionisation energies were on average 0.8 eV too low in r²SCAN and 0.4 eV off in HSE06, and up to 1.7 and 1.1 too low."}, "notes": ["The slab was started in the crystal's magnetic order, and no other was tried at the face.", "The band edges are the crystal's own, and leave out the face's states in the gap.", "The moments are sizes, for each element's outermost atoms, however deep those lie. Each is within a sphere whose radius is about 0.4 of its atom's shortest bond, so a change in that bond at the face changes the value by that alone.", "The cut leaves half of one plane on each side, and a face that ends in a whole plane can have very different values.", "The cut breaks 9.0 Fe–S (2.24 Å) and 3.0 Ag–S (2.54 Å) bonds per nm², for the two new faces together.", "The slab's atoms weren't shaken in DFT, so any distortion that orders the orbitals at the face may have been missed. In our tests with a U on six faces whose ions have a choice of orbitals, shaking lowered two surface energies, by 12 and 23%.", "The slab is bare and stoichiometric. A learned potential (PET-OMat) chose its cut and starting positions, from which r²SCAN relaxed it, with its middle held. A reconstruction may have been missed.", "The remaining notes are on the crystal's structure and ground state.", "r²SCAN's large moments can open a gap in a chalcogenide or pnictide of Fe, Co or Ni that is really a metal, as FeSe is, though a real gap may also be over twice as wide.", "r²SCAN can choose the wrong magnetic order, or give one to a crystal that really has none."], "caution": "Some of these results are doubtful; see the notes after them.", "structure": {"cell": {"a": 5.653, "c": 10.398}, "sites": [["Ag", "4a", 0, 0, 0], ["Fe", "4b", 0, 0, 0.5], ["S", "8d", 0.2947, 0.25, 0.125]], "relaxed_in": "r²SCAN", "starting_structure": "a measured one from the Crystallography Open Database", "slab": {"atoms": 80, "thickness_A": 24.8, "surface_cell": {"a": 5.65, "b": 11.84, "gamma": 90.0}}}, "values": {"surface_energy_J_per_m2": 0.87, "ionisation_energy_eV": 6.45, "electron_affinity_eV": 5.68, "ionisation_energy_hse06_eV": 6.82, "electron_affinity_hse06_eV": 4.94, "gap_at_face_eV": 0.41, "filled_surface_states_above_valence_top_eV": 0.24, "empty_surface_states_below_conduction_bottom_eV": 0.12, "tensile_surface_stress_averaged_over_directions_N_per_m": -0.1, "outer_atoms_move_out_from_slab_middle_A": {"S": 0.2}, "moment_within_spheres_of_topmost_atoms_μB": {"Fe": 3.07}, "their_moment_within_spheres_in_the_crystal_μB": {"Fe": 3.39}}, "ground_state": {"method": "r²SCAN", "program": "dft", "energy_above_hull_meV_per_atom": 0, "magnetic_order": "antiferromagnetic"}, "notes_on_the_results": {"notes": ["Relaxing forms new Fe–S bonds of 2.34 Å in place of severed ones.", "It moves Fe atoms by up to 2.8 Å, so the values are of a face that has rearranged, and may no longer end as it was cut.", "Another cut of this face gives 0.56 J/m², as the mean of its two sides."]}, "run_times": {"this_property": ["The learned potential PET-OMat, first guess at the structure, which DFT may not use (8 atoms): 7 s on 4 vCPUs (Intel Xeon).", "The learned potential PET-OMat, screening and relaxations of candidate slabs, 3 runs (at most 96 atoms): from 69 s (1 face) to 8.7 min (13 faces) on 16 vCPUs (AMD EPYC), summing to 11 min.", "r²SCAN relaxation in a fixed cell, 8 runs (spin-polarised, cell with vacuum): from 47 s (24 atoms, 16 k-points, 6 steps) to 4.7 min (80 atoms, 8 k-points, 6 steps) on 16 vCPUs, summing to 15 min.", "r²SCAN relaxation in a fixed cell (24 atoms, 16 k-points, spin-polarised, cell with vacuum, 5 steps): 1.8 min on 4 vCPUs (Intel Xeon 6975P-C).", "r²SCAN single point, 8 runs (spin-polarised): from 35 s (8 atoms, 180 k-points) to 6.5 min (32 atoms, 15 k-points, cell with vacuum) on 4 vCPUs, summing to 26 min.", "r²SCAN single point, 12 runs (spin-polarised, cell with vacuum): from 14 s (24 atoms, 9 k-points) to 3.4 min (32 atoms, 100 k-points) on 16 vCPUs (AMD EPYC), summing to 16 min.", "r²SCAN single point with band energies, 3 runs (spin-polarised, cell with vacuum): from 1.9 min (40 atoms, 25 k-points, bands at 29 k-points) to 7.5 min (80 atoms, 15 k-points, bands at 22 k-points) on 16 vCPUs (AMD EPYC), summing to 12 min.", "r²SCAN single point with band energies, 2 runs (8 atoms, bands at 1 k-point, spin-polarised): 11 s (75 k-points) and 14 s (5×5×5 k-mesh) on 4 vCPUs (AMD EPYC).", "HSE06 single point with band energies (8 atoms, 75 k-points, bands at 5 k-points, spin-polarised): 34 s on 16 vCPUs (AMD EPYC).", "HSE06 single point, 4 runs (spin-polarised, cell with vacuum): from 85 s (24 atoms, 9 k-points) to 5.4 min (48 atoms, 6 k-points) on 16 vCPUs (AMD EPYC), summing to 15 min.", "Together these used 20 vCPU-hours.", "These runs were for 4 cuts of its faces together."]}}